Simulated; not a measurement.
{"formula": "Mg3TeSe2", "space_group": "Cc", "property": "spontaneous polarisation and its reversal", "method": {"name": "r²SCAN+rVV10, by the Berry phase along a path from a relaxed non-polar structure, at 0 K", "program": "The DFT code, with our own scripts for that structure, the path, the branch and the barrier", "known_error": "The error of these figures isn't known, since our tests against measurement counted no such run."}, "notes": ["Of six far references that were found, DFT was given only the two that a learned potential, PET-OMat, chose after relaxing each itself. No value here is the potential's.", "The search can miss a real ferroelectric, as in our tests it did NaNO₂, which reverses by turning its groups.", "The values leave out spin–orbit coupling.", "The remaining notes are on the crystal's structure and ground state.", "The gap in r²SCAN+rVV10 is typically 20 to 30% too narrow, by our tests.", "With spin–orbit coupling a gap in r²SCAN+rVV10 is usually too narrow, so it needn't be nearer the real one than the gap without."], "caution": "Some of these results are doubtful; see the notes after them.", "values": {"spontaneous_polarisation_μC_per_cm2": null, "switching_barrier_upper_bound_meV_per_atom": null, "polar_well_depth_upper_bound_meV_per_atom": null, "ideal_switching_field_upper_bound_MV_per_cm": null}, "structure": {"cell": {"a": 7.461, "b": 12.939, "c": 7.452, "beta": 109.3}, "sites": [["Mg", "4a", 0, 0.0824, 0], ["Mg", "4a", 0.0262, 0.239, 0.5018], ["Mg", "4a", 0.031, 0.4057, 0.0222], ["Te", "4a", 0.3934, 0.086, 0.1308], ["Se", "4a", 0.3928, 0.2544, 0.6339], ["Se", "4a", 0.3947, 0.4175, 0.1332]], "relaxed_in": "r²SCAN+rVV10", "starting_structure": "a calculated one from the Alexandria database"}, "ground_state": {"method": "r²SCAN+rVV10", "program": "dft", "energy_above_hull_meV_per_atom": 27, "magnetic_order": "none"}, "notes_on_the_results": {"notes": ["This run failed a check, so its figures are only in these notes, as calculated, and aren't given as values. The route that was found is so long and so high that it says little of the crystal's own polarisation.", "The polarisation came out as 52.7 μC/cm², along +c. The polarisation is the change from the reference, a non-polar structure halfway to the reversed crystal, on the one branch that the Berry phase follows over 11 points of a path from there to the crystal, which are interpolated and not relaxed. It is the charge that this route carries, and one that moves other atoms, or turns whole molecules, can give another size or the opposite sign.", "Relaxed with its symmetry held, the reference has space group Immm, and came out 14.8 meV per atom above the crystal.", "With its own axes and origin, it has a = 3.964 Å, b = 5.638 Å and c = 11.928 Å, with Mg at 2a (0, 0, 0), Mg at 4i (0, 0, 0.3192), Te at 2d (0.5, 0, 0.5) and Se at 4j (0.5, 0, 0.166).", "From the reference to the crystal, the crystal's sites move along the polarisation by Mg1 +0.86, Mg2 +0.89, Mg3 +1.03, Te −0.02, Se1 +0.01 and Se2 −0.01 Å, measured from the mean of the Se atoms. The largest shift in any direction is 1.71 Å, of Mg.", "Barrier to reversal: at most 177 meV per atom, at 43% of the way from the crystal to the reference. The points between the two are interpolated and not relaxed, so the hump may be far smaller or absent on a better path, and another route could be easier. Without the hump, the barrier would be the reference's own height.", "Ideal switching field: at most 102 MV/cm, from the path's steepest slope of the energy against the polarisation, with the whole crystal turning over at once. Real crystals switch at far lower fields, by moving the walls between domains, if they don't break down first.", "The path has a gap at every point that was calculated, and the reference's is 1.43 eV.", "Another reference, in space group C2/c, lies 318 meV per atom above the crystal. Its unrelaxed path's barrier is 388 meV per atom. By that route the polarisation would be 49.8 μC/cm² along [−0.33 0 −1], since other atoms end in other places, and so more or less charge is carried across the crystal.", "The search found only far references, which take a large shear, or a shift of over 1.2 Å for some atom or 0.56 Å as a root mean square. A real crystal may well not switch by so long a route."]}, "run_times": {"this_property": ["The learned potential PET-OMat, screening of polarisation-switching paths (12 atoms, 6 paths): 26 s on 4 vCPUs (AMD EPYC).", "r²SCAN+rVV10 relaxation, 5 runs (12 atoms): from 10 s (48 k-points, 4 steps) to 21 s (3×3×3 k-mesh, 11 steps) on 16 vCPUs (AMD EPYC), summing to 78 s.", "r²SCAN+rVV10 single point, 2 runs: 9 s (6 atoms, 360 k-points) and 12 s (12 atoms, 120 k-points) on 16 vCPUs (AMD EPYC).", "r²SCAN+rVV10 single point with band energies, 2 runs: 7 s (6 atoms, 80 k-points, bands at 250 k-points) and 14 s (12 atoms, 36 k-points, bands at 90 k-points) on 16 vCPUs (AMD EPYC).", "r²SCAN+rVV10 single point with band energies, 2 runs: 10 s (6 atoms, 80 k-points, bands at 51 k-points) and 13 s (12 atoms, 36 k-points, bands at 5 k-points) on 4 vCPUs (AMD EPYC).", "r²SCAN+rVV10 single point with Berry-phase polarisation, 21 runs (12 atoms): from 46 s (5×5×5 k-mesh) to 83 s (150 k-points) on 16 vCPUs (AMD EPYC), summing to 24 min.", "Together these used 6.9 vCPU-hours."]}}